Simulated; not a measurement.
{"formula": "La2Pd4GaP3", "space_group": "P-4m2", "property": "orbital make-up of the electronic states", "method": {"name": "r²SCAN, with Löwdin's projections of the states", "program": "our DFT code", "known_error": "In our tests on 61 crystals, our DFT code and VASP agreed within 0.05 eV on a centre and 1 point on a share nine times in ten, but another choice of orbitals often changes a share by 10 to 60% of itself, and typically moves a centre by 0.1 eV, or by 0.3 for an early metal's d and 0.7 for a metal's p."}, "notes": ["Our DFT code projects the states on free atoms' orbitals, made orthogonal by Löwdin's method, and our own script averages over energy, so counts and shares are approximate.", "A shell's centre is the mean energy of the middle 80% of its filled states, over all its element's atoms, and its marks are the means around their 10% and 90% points. Its count includes its share of the bonds, so a formally empty shell has one too.", "Energies are from the Fermi level, and states are counted down to −12 eV, or −17 for La 5d, Ga 4s, Ga 4p and P 3p. A shell may have gaps between its marks, so its centre is a mean and needn't be a level. Weight in a distant band can pull a mark far out, and the centre too.", "Densities of states are of both spins, and are converged to about 5%, except beside narrow peaks and in dips. Those at the Fermi level are averaged over about 0.1 eV, so beside a steep edge they take in its tail.", "The rest of the states lies in shells that aren't named, such as most elements' outer s, or in no orbital, as between the atoms. Most metals' empty p shells aren't projected on, so their neighbours' counts and shares take in part of that weight.", "The d shell of La is wide enough to take in part of the neighbours' states, so its weight in the filled states and at the Fermi level can be too high.", "The f shell of La is empty in the free atom, so its count is mixed in from other states, and its weight in the filled states and at the Fermi level depends much on the projection."], "structure": {"cell": {"a": 4.254, "c": 10.077}, "sites": [["La", "2g", 0, 0.5, 0.2445], ["Pd", "1a", 0, 0, 0], ["Pd", "1b", 0.5, 0.5, 0], ["Pd", "2g", 0, 0.5, 0.6285], ["Ga", "1c", 0.5, 0.5, 0.5], ["P", "1d", 0, 0, 0.5], ["P", "2g", 0, 0.5, 0.8665]], "relaxed_in": "r²SCAN", "starting_structure": "a calculated one from the Alexandria database"}, "values": {"filled_shells": {"La 5d": {"electrons_per_atom": 2.1, "centre_eV": -2.82, "lower_mark_eV": null, "upper_mark_eV": -0.4}, "La 4f": {"electrons_per_atom": 0.2, "centre_eV": -2.06, "lower_mark_eV": -5.5, "upper_mark_eV": -0.2}, "Pd 4d": {"electrons_per_atom": 9.2, "centre_eV": -3.72, "lower_mark_eV": -5.6, "upper_mark_eV": -1.7}, "Ga 4s": {"electrons_per_atom": 1.2, "centre_eV": -6.52, "lower_mark_eV": -8.5, "upper_mark_eV": -1.2}, "Ga 4p": {"electrons_per_atom": 2.0, "centre_eV": -3.27, "lower_mark_eV": null, "upper_mark_eV": -0.5}, "P 3p": {"electrons_per_atom": 3.6, "centre_eV": -3.91, "lower_mark_eV": -6.0, "upper_mark_eV": -0.7}}, "states_at_the_fermi_level_per_eV_per_atom": 0.4, "mean_states_per_eV_per_atom_in_ranges_from_the_fermi_level": {"−1.5 to 0 eV": 0.56, "−0.3 to 0 eV": 0.42, "0 to 0.3 eV": 0.41, "0 to 1.5 eV": 0.31}, "shares_at_the_fermi_level_percent": {"P 3p": 29, "Pd 4d": 28, "La 5d": 19, "Ga 4p": 8, "La 4f": 5, "Ga 4s": 3, "the rest": 9}, "states_at_the_fermi_level_per_eV_per_atom_of_its_element": {"La 5d": 0.39, "La 4f": 0.1, "Pd 4d": 0.28, "Ga 4s": 0.12, "Ga 4p": 0.31, "P 3p": 0.39}}, "ground_state": {"method": "r²SCAN", "program": "our DFT code", "energy_above_hull_meV_per_atom": 82, "magnetic_order": "none"}, "notes_on_the_results": {"notes": ["Part of La 5d lies far down, among the s bands, which pull its lower mark down to −8.3 eV, so that isn't given as a value.", "Part of Ga 4p lies far down, among the s bands, which pull its lower mark down to −8.4 eV, so that isn't given as a value.", "Within 1.5 eV of the Fermi level the density of states, per eV and atom and averaged over about 0.1 eV, is highest (0.79) at −0.70 eV. Within 1.5 eV of the Fermi level it is lowest (0.17) at +1.25 eV."]}, "run_times": {"this_property": ["Our DFT code, r²SCAN single point with density of states (10 atoms, 256 k-points, 1,792-point k-mesh for the density of states): 30 s on 16 vCPUs (AMD EPYC)."]}}